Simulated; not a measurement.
{"formula": "MgTiRhAl", "space_group": "F-43m", "property": "phonon spectrum", "method": {"name": "harmonic phonons by finite displacements in r²SCAN", "program": "The DFT code for the forces and phonopy 4.13 for the interpolation, with our own scripts for the force constants and sums", "known_error": "In our tests of r²SCAN on insulators without moments, the highest optical frequency at Γ, without any longitudinal shift, was typically 1.3% from the measured one (91 crystals) and the entropy at 298 K 1.2% (62), with nine in ten within about 6 and 4%, but one soft polar mode was 30% too low."}, "notes": ["The force constants are from frozen waves at 8 distinct wavevectors, on a superlattice that is at least 17 Å across.", "The LO–TO splitting is from Born charges and ε∞ found by perturbation theory with r²SCAN.", "The sums over the modes are given whether or not the crystal survives to each temperature, and leave out anharmonicity and thermal expansion.", "An instability between the calculated wavevectors could be missed, as could a weak one to a uniform strain.", "The Debye temperature is that of a Debye spectrum with the same mean frequency, and can lie far from the usual one, which rests on the sound waves.", "The dispersion's lines are in the reciprocal axes of the conventional cell, and run from Γ up to the wave that doubles the primitive cell. A point with * is interpolated, which is least sure for the lowest branches, and can make a real mode imaginary. At ζ = 0 the longitudinal modes have their shift for that direction.", "The remaining notes are on the crystal's structure and ground state.", "In an intermetallic compound, boride, carbide or silicide of a transition metal, the gap in r²SCAN can be too wide as well as too narrow."], "values": {"has_imaginary_modes": false, "highest_frequency_cm-1": 411, "optical_frequencies_at_gamma_cm-1": [180, 180, 180, 272, 272, 272, 369, 369, 369], "frequencies_at_zone_boundary_cm-1": {"L": [122, 122, 146, 146, 158, 210, 269, 269, 273, 379, 381, 381], "X": [127, 127, 151, 151, 172, 239, 252, 252, 316, 326, 396, 396]}, "dispersion_cm-1": {"(ζ, 0, 0)": {"ζ = 0": [0, 0, 0, 180, 180, 245, 272, 272, 272, 369, 369, 369], "ζ = 1/4*": [56, 56, 74, 173, 173, 249, 269, 270, 270, 366, 373, 373], "ζ = 1/2": [103, 103, 131, 157, 157, 253, 265, 265, 273, 356, 383, 383], "ζ = 3/4*": [129, 129, 146, 146, 162, 244, 257, 257, 297, 340, 392, 392], "ζ = 1": [127, 127, 151, 151, 172, 239, 252, 252, 316, 326, 396, 396]}, "(ζ, ζ, 0)": {"ζ = 0": [0, 0, 0, 180, 180, 245, 272, 272, 272, 369, 369, 369], "ζ = 1/4*": [46, 78, 113, 165, 178, 224, 267, 270, 287, 368, 373, 375], "ζ = 1/2": [90, 133, 149, 156, 167, 205, 256, 264, 295, 371, 383, 384], "ζ = 3/4*": [118, 142, 155, 157, 171, 208, 241, 256, 305, 347, 392, 401], "ζ = 1": [127, 127, 151, 151, 172, 239, 252, 252, 316, 326, 396, 396]}, "(ζ, ζ, ζ)": {"ζ = 0": [0, 0, 0, 180, 180, 245, 272, 272, 272, 369, 369, 369], "ζ = 1/8*": [36, 36, 78, 178, 178, 230, 271, 271, 280, 369, 371, 371], "ζ = 1/4": [73, 73, 133, 170, 170, 209, 270, 270, 289, 369, 375, 375], "ζ = 3/8*": [104, 104, 154, 157, 157, 205, 269, 269, 283, 374, 379, 379], "ζ = 1/2": [122, 122, 146, 146, 158, 210, 269, 269, 273, 379, 381, 381]}}, "density_of_states": {"bin_width_cm-1": 25, "percent_of_modes": [0, 0, 1, 2, 7, 12, 18, 0, 6, 6, 13, 6, 2, 1, 7, 14, 2]}, "mean_frequency_cm-1": 238, "mean_frequency_by_element_cm-1": {"Mg": 291, "Ti": 238, "Rh": 141, "Al": 281}, "debye_temperature_of_the_mean_frequency_K": 456, "widest_gap_cm-1": 19, "branch_groups": [{"branches": 5, "range_cm-1": [0, 180], "kinetic_energy_percent": {"Rh": 56, "Ti": 19, "Mg": 17}}, {"branches": 7, "range_cm-1": [199, 411], "kinetic_energy_percent": {"Al": 37, "Mg": 31, "Ti": 29}}], "zero_point_energy_meV_per_atom": 44.2, "vibrational_free_energy_meV_per_atom": {"50 K": 44, "100 K": 42, "200 K": 30, "298 K": 8, "600 K": -100, "1000 K": -301}, "vibrational_entropy_J_per_K_mol_atoms": {"50 K": 1.3, "100 K": 6.3, "200 K": 17.1, "298 K": 25.4, "600 K": 41.7, "1000 K": 54.2}, "isochoric_heat_capacity_J_per_K_mol_atoms": {"50 K": 3.7, "100 K": 11.3, "200 K": 19.3, "298 K": 22.1, "600 K": 24.2, "1000 K": 24.7}, "isochoric_specific_heat_at_298_K_J_per_g_K": 0.437, "mean_on_site_force_constant_N_per_m": {"Mg": 137, "Ti": 178, "Rh": 131, "Al": 136}, "rms_displacement_along_one_axis_at_298_K_Å": {"Mg": 0.085, "Ti": 0.07, "Rh": 0.07, "Al": 0.077}, "rms_displacement_along_one_axis_at_0_K_Å": {"Mg": 0.054, "Ti": 0.041, "Rh": 0.036, "Al": 0.05}}, "structure": {"cell": {"a": 6.227}, "sites": [["Mg", "4a", 0, 0, 0], ["Ti", "4c", 0.25, 0.25, 0.25], ["Rh", "4b", 0.5, 0.5, 0.5], ["Al", "4d", 0.75, 0.75, 0.75]], "relaxed_in": "r²SCAN", "starting_structure": "a calculated one from the Open Quantum Materials Database"}, "ground_state": {"method": "r²SCAN", "program": "dft", "energy_above_hull_meV_per_atom": 66, "magnetic_order": "none"}, "notes_on_the_results": {"notes": ["The optical frequencies at Γ are without the shift of the longitudinal modes, which takes none above the highest.", "The zone's boundary is listed only where a wave doubles the cell. The softest mode there has 96% of its kinetic energy on Rh, and moves the atoms mostly across the wavevector. Rh moves furthest."]}, "run_times": {"this_property": ["r²SCAN single point, 5 runs (4 atoms, 1,024 k-points): 8 to 52 s each on 4 vCPUs (Intel Xeon), summing to 3.0 min.", "r²SCAN single point, 27 runs: from 8 s (8 atoms, 512 k-points) to 64 s (16 atoms, 256 k-points) on 16 vCPUs, summing to 16 min.", "r²SCAN DFPT permittivity and Born charges with their ground state (4 atoms, 7×7×7 k-mesh, further k-points of its own for the field's response): 11 s on 4 vCPUs (Intel Xeon).", "phonopy, phonon spectrum and thermal properties from given force constants (4 atoms): 2 s on 4 vCPUs (AMD EPYC).", "phonopy, phonon density of states from given force constants (4 atoms): 2 s on 4 vCPUs (AMD EPYC).", "phonopy, phonon dispersion from given force constants (4 atoms): 2 s on 4 vCPUs (AMD EPYC).", "Together these used 4.6 vCPU-hours."]}}